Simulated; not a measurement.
{"formula": "Hf2TiAuN", "space_group": "P4/mmm", "property": "Bader charges", "method": {"name": "r²SCAN, with Bader's analysis of the density", "program": "our DFT code", "known_error": "In our tests on over 100 crystals, our DFT code's and VASP's mean charges of an element differed by 0.01 e in the median, and by about 0.3 e at most, in perchlorates, where our DFT code's match a calculation with all the electrons."}, "notes": ["A Bader charge is not an oxidation state: in a salt it's usually smaller, and in an alloy it also counts how the atoms share the space.", "Our own script averages the atoms' charges, and gives any maximum of the density on a bond between two like atoms of a non-metal or metalloid to those atoms.", "Electrons between the atoms, as in an electride, count as an atom's unless the density has a maximum there.", "The values leave out spin–orbit coupling.", "The remaining notes are on the crystal's structure and ground state.", "r²SCAN can give a metal moments that are too large, or that the real one lacks, and can choose the wrong order."], "structure": {"cell": {"a": 4.413, "c": 4.091}, "sites": [["Hf", "2e", 0, 0.5, 0.5], ["Ti", "1a", 0, 0, 0], ["Au", "1c", 0.5, 0.5, 0], ["N", "1b", 0, 0, 0.5]], "relaxed_in": "r²SCAN", "starting_structure": "a calculated one from the Alexandria database"}, "values": {"mean_charges_e": {"Hf": 1.63, "Ti": 1.26, "Au": -2.42, "N": -2.09}, "mean_basin_volumes_Å3": {"Hf": 13.9, "Ti": 11.2, "Au": 29.2, "N": 11.5}}, "ground_state": {"method": "r²SCAN", "program": "our DFT code", "energy_above_hull_meV_per_atom": 42, "magnetic_order": "antiferromagnetic"}, "run_times": {"this_property": ["Our DFT code, r²SCAN single point with Bader charges (10 atoms, 512 k-points, spin-polarised): 38 s on 16 vCPUs (AMD EPYC)."]}}